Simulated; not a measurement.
{"material": "amorphous Mg₂Y₂O₅ on monolayer WSe₂", "family": "amorphous insulators on monolayer channels", "design": {"channel": "WSe2", "host": "Mg", "guest": "Y", "share": 0.5, "nitrogen": 0}, "what": "one periodic stack of amorphous Mg₂Y₂O₅ and monolayer WSe₂, with two interfaces", "formula": "Mg30W12Y30H8O79Se24", "method": "A stack is periodic, with one perfect trigonal prismatic sheet of 12 formula units between the two faces of a film of the insulator. The film was melted and quenched alone by the learned potential PET-MAD, with every mass set to 25 u, and four hydrogens on each face, which extra anions balance (two H₂O in an oxide). Restraints kept it within 21 Å, the anions apart, and each hydrogen on an anion near its face. That potential, with D3's dispersion, laid the sheet on the film and set the stack's height. Then r²SCAN+rVV10 relaxed its atoms for up to about eight steps at Γ, and r²SCAN at one other k-point lined up the sheet and the film's middle by the potentials at their atoms. The insulator's edges are medians over 6 cells of the glass alone, which PET-MAD quenched and r²SCAN relaxed. They are from PBE0 with 1/ε∞ of exact exchange, in one snapshot of PET-MAD's zero-point and 300 K vibrations. The sheet is cut from the 2H crystal, as r²SCAN+rVV10 relaxes that. Its edges are the free sheet's in HSE06, each moved as spin–orbit coupling moves r²SCAN's. The code is our DFT code, but for the crystal, the spin–orbit shifts and the glass's ε∞, which are VASP's.", "check_against_measurements": {"summary": "This method failed its check, against 20 barriers for holes by photoemission on MoS₂ and WS₂ of one or more layers. A change of insulator was 1.31 eV off (root mean square), where 0.5 was allowed and predicting no change gives 1.28. The values were 1.0 eV off, and the worst, one each of TiO₂ and ZnO, 2.5 eV. Three changes of channel on silica were 0.95 eV off, against 0.57. Six conduction edges by internal photoemission were from 0.4 eV too low to 1.4 eV too high. These figures are from before hydrogen was tethered to the anions in the melt. The channel's gap, which the barrier for electrons subtracts, is unchecked, as are the density, the permittivity and the bonds.", "properties": {}}, "caveats": ["The barriers rest on the dipoles of the film's faces, which the potential and the assumed amount of hydrogen set, and the standard errors leave that out. The potential feels no long-range field, and nothing keeps a film unpolarised. So a stack's barriers are for the film's middle, between faces whose own can differ by 2 eV. An insulator that is grown on a sheet may meet it quite differently, and its screening of the sheet's gap isn't included.", "A stack has a gap if r²SCAN gives it over 0.3 eV at its one k-point. The others are averaged in, and the mean is unsound if they are the majority.", "By our own rule, a cell is partly crystallised if its cations' strongest Bragg peak is over half a perfect crystal's. Glassy ones have 0.15 to 0.4 of it, and some lie between.", "The hybrid's gaps of these glasses can miss those of real films by about 2 eV either way. Silica's is 9.9 eV against a measured 8.9 (Afanas'ev and Stesmans, 2000).", "The quick quench leaves defects in some films, such as molecules of water, or silicon with under four anions."], "this_stack": {"electron_barrier_ev": 2.067, "hole_barrier_ev": 1.834, "r2scan_gap_at_one_k_point_ev": 1.845}, "mean_of_all_stacks": {"electron_barrier_ev": 2.53, "hole_barrier_ev": 1.376, "percent_with_a_gap": 100.0}, "partly_crystallised": false, "strongest_bragg_peak_of_the_cations": 0.354, "closest_pair_across_without_hydrogen": {"atoms": "Se–O", "angstrom": 2.76}, "hydrogens_on_no_anion": 0, "oxygens_with_two_or_more_hydrogens": 0, "quench_ps": 15.0, "structure_from_learned_potential": {"lattice_angstrom": [[11.424, 0.0, 0.0], [-5.712, 9.894, 0.0], [0.0, 0.0, 25.444]], "sites_fractional": [["W", 0.1527, 0.6491, 0.055], ["Se", 0.8194, 0.3156, 0.99], ["Se", 0.8204, 0.3152, 0.1213], ["W", 0.3203, 0.9817, 0.0546], ["Se", 0.9857, 0.6475, 0.9893], ["Se", 0.9873, 0.6511, 0.1207], ["W", 0.1518, 0.1488, 0.054], ["Se", 0.8174, 0.8141, 0.9885], ["Se", 0.8206, 0.8167, 0.1199], ["W", 0.3177, 0.4821, 0.0551], ["Se", 0.9868, 0.1498, 0.9882], ["Se", 0.9869, 0.1487, 0.1199], ["W", 0.4868, 0.8188, 0.0558], ["Se", 0.1523, 0.4818, 0.9895], ["Se", 0.152, 0.4824, 0.1205], ["W", 0.4879, 0.3151, 0.0552], ["Se", 0.1533, 0.9818, 0.9887], ["Se", 0.1499, 0.9787, 0.1181], ["W", 0.6545, 0.649, 0.0554], ["Se", 0.3218, 0.3168, 0.9896], ["Se", 0.3194, 0.3161, 0.119], ["W", 0.8214, 0.9834, 0.0539], ["Se", 0.4854, 0.6511, 0.9922], ["Se", 0.4865, 0.6496, 0.12], ["W", 0.6542, 0.1496, 0.0551], ["Se", 0.3201, 0.8154, 0.9897], ["Se", 0.3191, 0.8162, 0.1206], ["W", 0.8209, 0.4823, 0.056], ["Se", 0.4875, 0.1489, 0.9898], ["Se", 0.4866, 0.1477, 0.1204], ["W", 0.9841, 0.8137, 0.0536], ["Se", 0.6548, 0.4812, 0.9908], ["Se", 0.6533, 0.482, 0.121], ["W", 0.9861, 0.315, 0.0549], ["Se", 0.6527, 0.9827, 0.9894], ["Se", 0.6574, 0.9852, 0.1194], ["O", 0.8658, 0.2215, 0.4338], ["O", 0.35, 0.0224, 0.6526], ["Mg", 0.7122, 0.8315, 0.7632], ["Mg", 0.1568, 0.7598, 0.8024], ["O", 0.5211, 0.6553, 0.725], ["Mg", 0.1631, 0.4107, 0.2894], ["O", 0.3164, 0.6569, 0.513], ["Y", 0.1624, 0.2614, 0.7828], ["O", 0.5322, 0.567, 0.6193], ["O", 0.1057, 0.8072, 0.7251], ["Y", 0.8909, 0.0394, 0.4556], ["Mg", 0.9741, 0.9041, 0.8049], ["Mg", 0.5944, 0.5358, 0.748], ["O", 0.4586, 0.2409, 0.8774], ["Mg", 0.1081, 0.6191, 0.3463], ["Y", 0.9179, 0.7692, 0.6733], ["O", 0.3605, 0.4208, 0.8046], ["O", 0.6702, 0.9792, 0.7468], ["O", 0.8336, 0.9366, 0.8362], ["O", 0.7195, 0.6799, 0.7969], ["O", 0.5129, 0.8622, 0.2162], ["Y", 0.4713, 0.5866, 0.3213], ["O", 0.3715, 0.869, 0.4387], ["O", 0.7418, 0.3465, 0.3725], ["O", 0.3132, 0.5661, 0.253], ["Mg", 0.0425, 0.2888, 0.581], ["Y", 0.413, 0.5502, 0.5467], ["Mg", 0.3863, 0.408, 0.4165], ["O", 0.9481, 0.3853, 0.5632], ["O", 0.6155, 0.5861, 0.5046], ["O", 0.0209, 0.4305, 0.3208], ["O", 0.1725, 0.9532, 0.4222], ["Y", 0.6515, 0.2724, 0.8517], ["Mg", 0.2144, 0.1253, 0.3931], ["Mg", 0.2089, 0.9204, 0.6019], ["O", 0.0194, 0.3125, 0.829], ["O", 0.1622, 0.0726, 0.8017], ["O", 0.518, 0.3048, 0.5731], ["Mg", 0.3771, 0.7618, 0.2732], ["O", 0.6419, 0.2469, 0.2727], ["O", 0.1923, 0.465, 0.7277], ["O", 0.9833, 0.9159, 0.2825], ["O", 0.7719, 0.5715, 0.7077], ["Y", 0.543, 0.7639, 0.6523], ["O", 0.5295, 0.0519, 0.3593], ["Y", 0.7109, 0.7159, 0.4344], ["O", 0.6301, 0.8623, 0.4353], ["O", 0.5518, 0.8, 0.3151], ["O", 0.8165, 0.6205, 0.5957], ["O", 0.0678, 0.1677, 0.3954], ["O", 0.082, 0.9648, 0.641], ["O", 0.7706, 0.2743, 0.7674], ["O", 0.9003, 0.9062, 0.7296], ["O", 0.1108, 0.2302, 0.2772], ["Y", 0.6395, 0.4479, 0.6382], ["Mg", 0.9964, 0.0794, 0.6873], ["O", 0.4883, 0.3757, 0.7009], ["Mg", 0.24, 0.2392, 0.5374], ["O", 0.0957, 0.7728, 0.3213], ["Mg", 0.4914, 0.4111, 0.8487], ["Mg", 0.95, 0.8041, 0.3476], ["O", 0.2188, 0.6292, 0.8571], ["O", 0.8842, 0.8587, 0.4994], ["Mg", 0.2751, 0.7246, 0.578], ["Mg", 0.8639, 0.5016, 0.4202], ["Y", 0.9433, 0.0626, 0.3191], ["Mg", 0.3261, 0.0945, 0.8356], ["O", 0.5361, 0.7834, 0.8277], ["O", 0.9237, 0.1267, 0.6235], ["Y", 0.5154, 0.1136, 0.6043], ["O", 0.3544, 0.9216, 0.2726], ["Y", 0.2403, 0.0357, 0.7168], ["Mg", 0.4955, 0.8431, 0.383], ["O", 0.5588, 0.5457, 0.387], ["Mg", 0.0114, 0.8152, 0.46], ["Mg", 0.2107, 0.6904, 0.4622], ["Y", 0.5326, 0.2629, 0.3419], ["Y", 0.993, 0.9904, 0.5705], ["O", 0.8697, 0.9043, 0.3849], ["O", 0.2085, 0.0511, 0.5433], ["O", 0.0324, 0.5564, 0.7756], ["Mg", 0.9879, 0.3737, 0.7564], ["O", 0.5757, 0.7814, 0.5619], ["O", 0.0442, 0.1694, 0.5198], ["Y", 0.1661, 0.9277, 0.2538], ["O", 0.8812, 0.678, 0.4088], ["Y", 0.9562, 0.5819, 0.555], ["Y", 0.5303, 0.8906, 0.5046], ["O", 0.7924, 0.1349, 0.3168], ["O", 0.9489, 0.1899, 0.7354], ["Y", 0.3302, 0.0119, 0.4872], ["O", 0.1941, 0.2063, 0.703], ["Y", 0.3293, 0.4207, 0.6727], ["O", 0.3686, 0.9166, 0.556], ["Y", 0.563, 0.3683, 0.4949], ["O", 0.8581, 0.4622, 0.8716], ["Mg", 0.2761, 0.2299, 0.276], ["O", 0.7862, 0.4421, 0.4903], ["Y", 0.8263, 0.1135, 0.8154], ["Mg", 0.0359, 0.4823, 0.8504], ["Y", 0.1761, 0.6588, 0.6974], ["O", 0.3565, 0.3808, 0.4901], ["Mg", 0.7102, 0.7034, 0.5661], ["O", 0.6169, 0.9961, 0.6337], ["Mg", 0.6796, 0.7555, 0.8591], ["O", 0.4664, 0.3912, 0.2839], ["O", 0.286, 0.1006, 0.3246], ["O", 0.6551, 0.2612, 0.6642], ["O", 0.3299, 0.6548, 0.6376], ["O", 0.8003, 0.851, 0.6175], ["Mg", 0.5798, 0.2772, 0.7363], ["O", 0.1161, 0.7122, 0.6158], ["O", 0.3055, 0.7195, 0.3482], ["O", 0.5614, 0.1441, 0.5016], ["O", 0.2883, 0.1308, 0.218], ["O", 0.412, 0.2434, 0.4179], ["Mg", 0.7476, 0.9822, 0.5915], ["Y", 0.7581, 0.1484, 0.6924], ["Y", 0.3676, 0.614, 0.7914], ["Mg", 0.716, 0.1587, 0.3851], ["Y", 0.0711, 0.363, 0.4004], ["Y", 0.847, 0.5828, 0.7917], ["O", 0.2407, 0.3657, 0.5918], ["O", 0.5814, 0.5748, 0.8911], ["O", 0.9973, 0.7576, 0.8319], ["O", 0.0625, 0.5468, 0.4199], ["O", 0.2773, 0.4375, 0.3604], ["O", 0.3057, 0.9145, 0.849], ["Y", 0.2974, 0.9162, 0.3604], ["O", 0.4359, 0.1056, 0.7704], ["Mg", 0.8248, 0.3247, 0.3042], ["O", 0.7509, 0.0451, 0.5212], ["Y", 0.7894, 0.2519, 0.5089], ["O", 0.6468, 0.086, 0.8548], ["O", 0.6247, 0.4082, 0.798], ["O", 0.1008, 0.7455, 0.5039], ["Y", 0.5867, 0.0359, 0.2741], ["Y", 0.4934, 0.9431, 0.7979], ["O", 0.321, 0.7684, 0.7571], ["H", 0.5723, 0.8292, 0.2064], ["H", 0.2734, 0.1576, 0.184], ["H", 0.5137, 0.39, 0.2526], ["H", 0.3261, 0.5568, 0.2162], ["H", 0.8671, 0.5244, 0.8991], ["H", 0.2663, 0.6666, 0.8894], ["H", 0.5305, 0.5675, 0.922], ["H", 0.2876, 0.8804, 0.8843]]}, "structure_after_r2scan": {"lattice_angstrom": [[11.424, 0.0, 0.0], [-5.712, 9.894, 0.0], [0.0, 0.0, 25.444]], "sites_fractional": [["W", 0.1011, 0.6183, 0.0497], ["Se", 0.7661, 0.2852, 0.9834], ["Se", 0.7673, 0.2825, 0.1148], ["W", 0.2677, 0.9512, 0.0498], ["Se", 0.9339, 0.6186, 0.9848], ["Se", 0.9352, 0.6196, 0.1156], ["W", 0.1007, 0.1185, 0.0483], ["Se", 0.7667, 0.7827, 0.9831], ["Se", 0.7669, 0.7862, 0.1145], ["W", 0.2661, 0.4521, 0.0482], ["Se", 0.9354, 0.1192, 0.9819], ["Se", 0.9339, 0.1178, 0.1138], ["W", 0.4354, 0.7865, 0.0493], ["Se", 0.0996, 0.4523, 0.9828], ["Se", 0.0995, 0.45, 0.1145], ["W", 0.4347, 0.2829, 0.0495], ["Se", 0.101, 0.9509, 0.9833], ["Se", 0.0994, 0.9505, 0.1145], ["W", 0.601, 0.6168, 0.0495], ["Se", 0.2695, 0.2854, 0.9828], ["Se", 0.2675, 0.2878, 0.1129], ["W", 0.7688, 0.9522, 0.0474], ["Se", 0.4343, 0.6192, 0.9842], ["Se", 0.4335, 0.6183, 0.1146], ["W", 0.5999, 0.1174, 0.0482], ["Se", 0.2676, 0.7849, 0.9842], ["Se", 0.2689, 0.785, 0.1156], ["W", 0.7679, 0.451, 0.0505], ["Se", 0.4319, 0.1162, 0.9832], ["Se", 0.4355, 0.1172, 0.1154], ["W", 0.9334, 0.785, 0.0493], ["Se", 0.6019, 0.449, 0.9851], ["Se", 0.6001, 0.4503, 0.1159], ["W", 0.9337, 0.2842, 0.0483], ["Se", 0.6002, 0.9512, 0.9818], ["Se", 0.6048, 0.9542, 0.1126], ["O", 0.862, 0.2367, 0.4432], ["O", 0.372, 0.0363, 0.6551], ["Mg", 0.7851, 0.8616, 0.7627], ["Mg", 0.1799, 0.7554, 0.8049], ["O", 0.5039, 0.6166, 0.7223], ["Mg", 0.1588, 0.4193, 0.2904], ["O", 0.3289, 0.6679, 0.5151], ["Y", 0.1814, 0.2549, 0.7878], ["O", 0.5491, 0.558, 0.6179], ["O", 0.1295, 0.803, 0.7265], ["Y", 0.8906, 0.055, 0.4568], ["Mg", 0.0132, 0.9102, 0.8131], ["Mg", 0.6166, 0.5372, 0.7441], ["O", 0.4921, 0.2482, 0.8797], ["Mg", 0.1185, 0.6295, 0.3467], ["Y", 0.9529, 0.7705, 0.6701], ["O", 0.3742, 0.4147, 0.8105], ["O", 0.7001, 0.9745, 0.7559], ["O", 0.8614, 0.9357, 0.8377], ["O", 0.7356, 0.6856, 0.7916], ["O", 0.5188, 0.877, 0.2147], ["Y", 0.4544, 0.6106, 0.327], ["O", 0.3827, 0.8761, 0.4386], ["O", 0.7377, 0.366, 0.3744], ["O", 0.3063, 0.5785, 0.2527], ["Mg", 0.0454, 0.2944, 0.5844], ["Y", 0.4207, 0.5554, 0.5507], ["Mg", 0.3849, 0.4269, 0.4189], ["O", 0.9626, 0.4025, 0.566], ["O", 0.629, 0.5967, 0.5056], ["O", 0.0178, 0.4418, 0.3213], ["O", 0.19, 0.9747, 0.4223], ["Y", 0.6799, 0.2744, 0.8494], ["Mg", 0.2195, 0.1425, 0.3914], ["Mg", 0.2352, 0.9446, 0.601], ["O", 0.0442, 0.3154, 0.8341], ["O", 0.1932, 0.0745, 0.808], ["O", 0.6049, 0.2982, 0.5656], ["Mg", 0.3787, 0.7783, 0.2697], ["O", 0.6476, 0.2548, 0.2728], ["O", 0.207, 0.4614, 0.7288], ["O", 0.9834, 0.9232, 0.2837], ["O", 0.7964, 0.5764, 0.7053], ["Y", 0.5553, 0.7529, 0.6562], ["O", 0.5293, 0.0656, 0.3596], ["Y", 0.7237, 0.7345, 0.4369], ["O", 0.6562, 0.8963, 0.4391], ["O", 0.563, 0.8294, 0.3142], ["O", 0.8373, 0.628, 0.5964], ["O", 0.0654, 0.1778, 0.3982], ["O", 0.1039, 0.976, 0.6409], ["O", 0.7985, 0.2696, 0.7734], ["O", 0.9597, 0.9169, 0.7328], ["O", 0.1084, 0.2393, 0.2789], ["Y", 0.6687, 0.4445, 0.6369], ["Mg", 0.0264, 0.085, 0.6884], ["O", 0.5131, 0.3721, 0.6982], ["Mg", 0.2373, 0.2469, 0.5352], ["O", 0.1023, 0.7831, 0.3234], ["Mg", 0.5176, 0.4144, 0.8487], ["Mg", 0.9554, 0.8153, 0.3487], ["O", 0.2341, 0.6315, 0.8575], ["O", 0.8962, 0.8773, 0.5002], ["Mg", 0.2895, 0.7386, 0.5795], ["Mg", 0.8745, 0.5201, 0.4197], ["Y", 0.9411, 0.0694, 0.3215], ["Mg", 0.3585, 0.0979, 0.8391], ["O", 0.5321, 0.7694, 0.8378], ["O", 0.935, 0.13, 0.629], ["Y", 0.5459, 0.1004, 0.6132], ["O", 0.3588, 0.9363, 0.273], ["Y", 0.2549, 0.0307, 0.721], ["Mg", 0.5207, 0.8757, 0.3845], ["O", 0.5492, 0.5854, 0.3929], ["Mg", 0.0265, 0.8361, 0.4597], ["Mg", 0.2238, 0.7013, 0.4624], ["Y", 0.53, 0.2716, 0.3379], ["Y", 0.0058, 0.9961, 0.5716], ["O", 0.8802, 0.9185, 0.3872], ["O", 0.2256, 0.0683, 0.5421], ["O", 0.0513, 0.5543, 0.7765], ["Mg", 0.0134, 0.3723, 0.7593], ["O", 0.5904, 0.7843, 0.5657], ["O", 0.04, 0.1731, 0.5236], ["Y", 0.1703, 0.942, 0.2568], ["O", 0.8902, 0.6949, 0.4103], ["Y", 0.9764, 0.5986, 0.5518], ["Y", 0.5352, 0.8858, 0.5073], ["O", 0.7965, 0.1458, 0.3252], ["O", 0.9726, 0.1836, 0.7415], ["Y", 0.3483, 0.0269, 0.4852], ["O", 0.22, 0.2066, 0.7083], ["Y", 0.3477, 0.4156, 0.6752], ["O", 0.392, 0.9352, 0.5564], ["Y", 0.579, 0.3831, 0.4895], ["O", 0.8773, 0.466, 0.8713], ["Mg", 0.275, 0.242, 0.2737], ["O", 0.8068, 0.4702, 0.4902], ["Y", 0.8514, 0.1171, 0.8225], ["Mg", 0.054, 0.4841, 0.8525], ["Y", 0.197, 0.6586, 0.6982], ["O", 0.3727, 0.3891, 0.494], ["Mg", 0.7209, 0.7025, 0.57], ["O", 0.6289, 0.979, 0.6486], ["Mg", 0.692, 0.755, 0.8547], ["O", 0.4585, 0.411, 0.2865], ["O", 0.2844, 0.1096, 0.3217], ["O", 0.6806, 0.2566, 0.67], ["O", 0.3458, 0.66, 0.6355], ["O", 0.8167, 0.8525, 0.6217], ["Mg", 0.5904, 0.2721, 0.7365], ["O", 0.1322, 0.7293, 0.6173], ["O", 0.3175, 0.7264, 0.3462], ["O", 0.5755, 0.1743, 0.4694], ["O", 0.2666, 0.1365, 0.2131], ["O", 0.4156, 0.273, 0.4102], ["Mg", 0.756, 0.9814, 0.5978], ["Y", 0.7827, 0.1435, 0.6997], ["Y", 0.3788, 0.6044, 0.7918], ["Mg", 0.6893, 0.1816, 0.4051], ["Y", 0.0553, 0.3663, 0.4001], ["Y", 0.8702, 0.5872, 0.7885], ["O", 0.2475, 0.3677, 0.5941], ["O", 0.5984, 0.58, 0.8912], ["O", 0.0179, 0.7518, 0.835], ["O", 0.0716, 0.562, 0.4205], ["O", 0.2653, 0.4472, 0.364], ["O", 0.3265, 0.9135, 0.8516], ["Y", 0.3032, 0.9252, 0.3609], ["O", 0.4621, 0.1042, 0.7742], ["Mg", 0.8213, 0.3289, 0.3107], ["O", 0.7196, 0.0659, 0.5384], ["Y", 0.7787, 0.2721, 0.5188], ["O", 0.6696, 0.0853, 0.8603], ["O", 0.649, 0.4125, 0.7962], ["O", 0.1232, 0.7703, 0.5035], ["Y", 0.5988, 0.0454, 0.2785], ["Y", 0.516, 0.9358, 0.8034], ["O", 0.3447, 0.7679, 0.7575], ["H", 0.578, 0.841, 0.2091], ["H", 0.2186, 0.1498, 0.1848], ["H", 0.5122, 0.4301, 0.255], ["H", 0.3261, 0.5659, 0.2169], ["H", 0.8913, 0.5409, 0.8934], ["H", 0.3, 0.6764, 0.8847], ["H", 0.5237, 0.5824, 0.908], ["H", 0.2995, 0.8745, 0.886]]}, "definitions": "The barrier for holes is the channel's valence edge less the insulator's, and that for electrons is the insulator's conduction edge less the channel's. By our own rule, the glass's valence edge passes over one filled level for every 20 anions, which in oxides usually puts it 0.2 to 0.7 eV under the highest, and with nitrogen can put it further. Its conduction edge passes over up to as many empty levels that are spread over fewer than ten atoms.", "run_times": ["r²SCAN and HSE06 on the channel in our DFT code, 2 runs (3 to 12 atoms): 24 to 45 s each on 16 vCPUs (AMD EPYC, Intel Xeon).", "melt, quench and vibrations of the glass with PET-MAD, 6 runs (108 atoms): 1,428 to 1,977 s each on 4 vCPUs (AMD EPYC).", "r²SCAN relaxation of the glass in our DFT code, 6 runs (108 atoms): 84 to 479 s each on 16 vCPUs (AMD EPYC, Intel Xeon).", "levels of the glass in our DFT code, once with HSE06 and twice with dielectric-dependent PBE0, 6 runs (108 atoms): 195 to 563 s each on 16 vCPUs (AMD EPYC, Intel Xeon).", "melt and quench of the film with PET-MAD, 16 runs (147 atoms): 1,345 to 2,905 s each on 4 vCPUs (AMD EPYC, Intel Xeon).", "relaxation of the sheet on the film with PET-MAD and D3, 16 runs (183 atoms): 555 to 850 s each on 4 vCPUs (AMD EPYC).", "r²SCAN+rVV10 relaxation of the stack in our DFT code, 16 runs (183 atoms): 96 to 164 s each on 16 vCPUs (AMD EPYC, Intel Xeon)."]}